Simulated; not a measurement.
{"formula": "Sn(SeO3)2", "space_group": "R3", "property": "spin–orbit splittings at the band edges", "method": {"name": "r²SCAN with spin–orbit coupling", "program": "dft", "known_error": "In our tests on 11 semiconductors with no atom heavier than tellurium, r²SCAN's split-off energies were typically 5% under the measured ones (in Carrier and Wei, arXiv:cond-mat/0403409), while its gaps are usually too narrow, and its spin splittings have had only one test against measurement (Sakano et al., arXiv:1205.3005)."}, "notes": ["The bands, and so the gap, were made self-consistent with spin–orbit coupling, with no atom moved.", "Coordinates of k are in the reciprocal axes of the conventional cell.", "The remaining notes are on the crystal's structure and ground state.", "The gap in r²SCAN+rVV10 is typically 20 to 30% too narrow, by our tests."], "caution": "The crystal's structure or ground state is in some doubt; see the notes after the results.", "values": {"r²SCAN_gap_without_the_coupling_eV": 3.63, "r²SCAN_gap_with_the_coupling_eV": 3.6, "valence_top_at": "near k = (0.54, −0.27, 1.37)", "conduction_bottom_at": "near k = (0.4, 0.16, 0.7)", "valence_spin_splitting_meV": 3, "conduction_spin_splitting_meV": 61}, "structure": {"cell": {"a": 4.903, "c": 18.743}, "sites": [["Sn", "3a", 0, 0, 0], ["Se", "3a", 0, 0, 0.229], ["Se", "3a", 0, 0, 0.438], ["O", "9b", 0.0239, 0.3443, 0.0669], ["O", "9b", 0.0235, 0.679, 0.9334]], "relaxed_in": "r²SCAN+rVV10", "starting_structure": "a calculated one from the Alexandria database"}, "ground_state": {"method": "r²SCAN+rVV10", "program": "dft", "energy_above_hull_meV_per_atom": 62, "magnetic_order": "none"}, "notes_on_the_results": {"notes": ["Without the coupling, neither edge is a threefold level that lies clear of the other bands, so no split-off energy is given.", "Spins at the valence edge: the band's two branches lie 3.5 meV apart. The edge is a valley away from the k-points at which time reversal makes them meet, so it has no linear coefficient.", "Spins at the conduction edge: the band's two branches lie 61 meV apart. The edge is a valley away from the k-points at which time reversal makes them meet, so it has no linear coefficient. Of such points the band comes nearest to the edge at the zone-boundary point k = (0.5, 0, 0.5), 26 meV higher, near which its branches part by 2αk, with α of 0.15 eV Å roughly along [0 1 0], 0.09 roughly along [3 2 0], and next to nothing at right angles to both.", "The remaining notes are on the crystal's structure and ground state.", "The crystal lies 62 meV per atom above another structure of this formula, one from the Materials Project in space group P2_1/c."]}, "run_times": {"this_property": ["r²SCAN single point, 2 runs (9 atoms): 6 s (81 k-points) and 13 s (320 k-points) on 4 vCPUs.", "r²SCAN single point with band energies, 3 runs (9 atoms, 81 k-points): from 8 s (bands at 30 k-points) to 20 s (bands at 100 k-points) on 4 vCPUs, summing to 39 s.", "r²SCAN+SOC single point with band energies (9 atoms, 81 k-points, with a search for the band edges over many further k-points): 19 s on 16 vCPUs (Intel Xeon).", "Together these used 8.9 vCPU-minutes."]}}